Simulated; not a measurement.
{"material": "amorphous SiO₂/largely crystalline HfO₂ with an oxide layer of 75% U and 25% Yb", "family": "dipole layers between amorphous silica and largely crystalline hafnia", "design": {"dopant": "U", "codopant": "Yb", "share": 25}, "added_cations_1e14_per_cm2": {"U": 5.44, "Yb": 1.81}, "method": "Learned potentials made this structure. NEP89 quenched the two films, and PET-MAD relaxed them, and then, with every mass set to 25 u, melted the middle of the stack at 5000 K, held it at 3200 K for 4.5 ps, cooled it to 1400 K in 9 ps and then to 100 K, and relaxed it. r²SCAN in VASP at 420 eV (PAW, Γ point, dipole correction) then relaxed it for up to 12 steps, towards 0.12 eV/Å. Atoms tagged 0 stayed where the potentials put them, and those tagged 2 moved as one body. A threshold shift is the vacuum step of a blank, which is the same stack with a layer of HfO₂, less this stack's. The learned potential is poor for open 4f shells, so it melted Lu in place of Yb, and only the DFT relaxation tells the two apart. There Yb is trivalent, with its 4f electrons held in the core, so their levels are left out of the gap. Our DFT code has no PAW file of Eu, Gd or Yb with 4f in the core, so VASP calculated these cells. The undoped ones are our DFT code's.", "check_against_measurements": "This method missed its check: for six elements, differences between mean shifts were 0.32 V off, where 0.25 was allowed and predicting no change gives 0.44. That supports a large change's direction, and not its size. The other quantities are unchecked. No measured shift was compared for U. No measured shift was compared for Yb.", "limits": "There is no silicon channel, gate metal or fixed charge, and the layer was put at the interface by hand. The potentials have no explicit long-range electrostatics. PET-MAD's energies favour large dipoles more than r²SCAN's do, so it probably exaggerates differences between layers. The slab's free faces can set its gap. The melt's height is fixed by an assumed volume for each oxide, which the added thickness mostly repeats.", "note": "This is one small glass. Its step scatters from glass to glass by 0.6 to 1.2 V, depending on the layer, so only the mean of many is a prediction. A state's shares are of its weight inside VASP's PAW spheres, and another division would give other shares.", "zero_of_the_shifts": "The blank only adds HfO₂ to HfO₂, which should shift nothing, yet its vacuum step lies 0.26 ± 0.05 V from that of the stack with no layer, for an unknown cause. So the zero of these shifts is unsure by about that much, and those from the blank were mostly more negative than the measured ones. This layer's mean shift is negative from the blank and positive from the stack with no layer, so the calculation doesn't show which way it moves a threshold.", "threshold_shift_of_all_cells_V": {"mean": -0.079, "standard_error": 0.065, "cells": 127, "mean_from_the_stack_with_no_layer": 0.186}, "r2SCAN": {"vacuum_step_hafnia_less_silica_eV": -1.336, "slab_gap_eV": 1.477, "highest_filled_state_shares": {"Si": 0.0, "O": 0.92, "Hf": 0.08, "U": 0.0, "Yb": 0.0}, "lowest_empty_state_shares": {"Si": 0.0, "O": 0.05, "Hf": 0.01, "U": 0.94, "Yb": 0.0}, "threshold_shift_V": -0.597, "largest_force_left_eV_per_angstrom": 0.223, "dopants": {"U": {"effective_coordination_number": 4.79, "oxygen_bond_angstrom": 2.041, "share_of_its_oxygens_on_Si": 0.15, "share_of_its_oxygens_on_Hf": 0.58}, "Yb": {"effective_coordination_number": 5.57, "oxygen_bond_angstrom": 2.197, "share_of_its_oxygens_on_Si": 0.2, "share_of_its_oxygens_on_Hf": 0.8}}, "Si_O_Si_bridges": 44, "oxygens_on_one_Si": 8, "O_O_bonds": 0}, "structure_from_the_learned_potentials": {"cell_angstrom": [10.5, 10.5, 30.0], "elements": "Si O O O O Si Si O O O Si O Si O O Si Si O Si Si O O O O O O O Si O O Si O O O O O O O Si O Si Si O O Si O Si O O O O Si O O O O Si O O O Si O O Si O O Si O O Si Si Si O Hf Hf O O O O O O O O Hf O Hf O O O O O Hf O Hf O Hf O O O O O Hf Hf O O Hf Hf O O O O O Hf Hf O O O O Hf Hf O O O O Hf Hf O O O O Hf Hf O O Hf Hf O Hf Hf O O O Hf O O O O O O U O U O O O O U O O U O O O O O U O O O U Yb O Yb", "tags": "00000101101101110010101010110010110000110110010101101101111000011010010022122212111111222121212112212111221211122211112212211211122222211221221111111111111111111111111111111", "positions_angstrom": [[2.89, 8.423, 5.701], [7.888, 6.806, 6.049], [8.286, 2.009, 7.028], [9.665, 8.575, 5.553], [4.387, 8.602, 5.126], [8.15, 4.823, 14.505], [6.776, 9.222, 8.583], [4.422, 3.858, 9.287], [1.546, 2.397, 13.436], [8.072, 8.752, 7.719], [1.502, 2.71, 11.877], [0.061, 5.974, 10.283], [1.938, 3.24, 6.768], [8.534, 1.338, 10.79], [2.088, 9.026, 16.04], [9.209, 5.226, 9.789], [1.843, 8.073, 8.242], [3.144, 2.26, 6.289], [8.117, 6.838, 12.184], [1.388, 6.0, 6.243], [5.998, 2.078, 10.471], [4.971, 0.527, 5.536], [1.773, 9.158, 12.508], [1.742, 9.541, 5.344], [9.405, 3.597, 9.782], [8.966, 5.626, 8.238], [8.12, 5.82, 10.885], [5.089, 5.166, 15.315], [0.643, 9.047, 7.701], [0.4, 2.81, 6.464], [9.776, 2.007, 9.971], [2.182, 4.626, 6.005], [4.208, 8.503, 11.466], [6.634, 4.516, 15.164], [7.006, 9.18, 5.291], [5.868, 2.868, 5.98], [1.496, 6.551, 7.774], [10.315, 5.756, 5.946], [2.57, 8.304, 11.418], [6.239, 8.276, 9.761], [8.16, 8.385, 6.124], [7.021, 0.832, 10.586], [3.514, 0.882, 15.36], [10.125, 0.452, 6.073], [8.85, 5.644, 6.614], [2.773, 2.754, 10.882], [0.329, 9.528, 6.163], [2.137, 8.317, 9.82], [4.987, 1.571, 8.04], [9.013, 4.869, 15.887], [2.054, 6.827, 11.972], [9.874, 1.693, 7.045], [0.443, 1.839, 11.055], [7.147, 0.165, 9.133], [2.157, 7.042, 5.266], [6.715, 7.736, 12.225], [5.804, 8.694, 11.277], [2.542, 5.269, 10.131], [6.364, 10.214, 11.563], [5.635, 9.435, 7.456], [4.702, 1.822, 6.447], [6.578, 3.609, 8.342], [3.113, 8.473, 7.318], [1.366, 5.64, 11.147], [8.922, 0.521, 20.977], [1.97, 3.516, 8.353], [2.894, 3.801, 9.64], [10.328, 1.296, 8.53], [8.047, 4.34, 6.15], [5.496, 2.71, 9.086], [7.188, 3.207, 6.872], [5.518, 9.542, 5.842], [3.591, 2.081, 23.046], [0.09, 0.611, 24.44], [0.07, 7.128, 20.552], [7.086, 2.081, 23.051], [5.336, 4.568, 24.816], [5.341, 7.009, 24.867], [10.394, 7.425, 16.07], [5.342, 9.818, 24.813], [6.87, 8.252, 19.229], [5.359, 8.944, 21.267], [10.312, 8.983, 19.387], [3.497, 9.395, 20.54], [10.253, 9.696, 14.277], [3.24, 4.951, 20.708], [0.087, 4.609, 22.859], [0.085, 7.332, 23.054], [0.096, 9.86, 22.855], [5.353, 3.011, 17.187], [1.843, 9.815, 24.81], [0.276, 10.318, 20.782], [3.588, 4.609, 22.861], [5.436, 1.815, 18.864], [0.088, 2.083, 23.053], [3.312, 3.724, 16.977], [1.513, 4.253, 16.12], [3.589, 7.33, 23.057], [8.836, 4.568, 24.815], [10.176, 10.218, 16.998], [7.093, 7.328, 23.048], [0.474, 3.827, 14.363], [7.43, 4.824, 20.601], [1.784, 6.127, 20.981], [1.843, 1.757, 24.863], [3.591, 0.611, 24.438], [0.646, 8.538, 17.576], [8.835, 7.013, 24.874], [5.254, 9.557, 14.204], [6.918, 3.262, 19.33], [2.292, 9.385, 18.56], [3.595, 9.855, 22.856], [7.089, 5.862, 24.443], [8.837, 3.198, 23.342], [10.277, 2.276, 15.534], [7.087, 5.672, 18.403], [8.943, 8.485, 21.322], [2.288, 0.559, 20.794], [7.088, 0.613, 24.442], [8.838, 8.448, 23.339], [4.834, 8.45, 16.87], [1.836, 4.565, 24.815], [8.843, 9.821, 24.807], [5.355, 5.499, 20.437], [8.742, 2.066, 19.605], [1.838, 8.446, 23.339], [3.94, 7.58, 19.363], [6.919, 0.753, 19.69], [4.42, 10.49, 19.052], [5.336, 1.761, 24.869], [5.338, 3.2, 23.341], [5.342, 8.446, 23.34], [1.832, 7.007, 24.869], [7.089, 9.858, 22.858], [0.084, 5.861, 24.445], [7.302, 9.594, 20.736], [1.961, 3.433, 21.238], [1.839, 3.199, 23.339], [3.586, 5.86, 24.446], [7.49, 2.035, 15.123], [8.837, 1.761, 24.868], [7.09, 4.606, 22.86], [2.211, 2.221, 19.706], [4.268, 2.682, 20.177], [1.022, 4.32, 12.068], [2.94, 1.851, 17.772], [8.621, 3.3, 21.225], [4.987, 6.53, 14.487], [5.514, 0.591, 16.759], [3.478, 10.104, 17.052], [7.658, 9.834, 15.493], [9.033, 0.768, 15.803], [2.643, 4.339, 18.792], [5.387, 2.047, 13.288], [8.249, 1.674, 17.581], [0.698, 6.077, 14.06], [5.568, 6.888, 18.572], [4.119, 3.899, 15.026], [0.609, 6.756, 18.613], [6.191, 8.249, 15.084], [1.653, 8.647, 21.231], [8.958, 5.99, 20.519], [7.088, 7.158, 16.211], [9.367, 3.852, 18.483], [0.278, 1.546, 19.542], [5.425, 1.566, 15.011], [4.617, 5.498, 16.892], [9.452, 7.688, 12.404], [9.087, 3.89, 13.587], [0.456, 7.989, 14.038], [0.015, 5.186, 17.388], [7.854, 6.162, 13.658], [7.552, 3.734, 17.248]]}, "structure_after_r2SCAN": {"cell_angstrom": [10.5, 10.5, 30.0], "elements": "Si O O O O Si Si O O O Si O Si O O Si Si O Si Si O O O O O O O Si O O Si O O O O O O O Si O Si Si O O Si O Si O O O O Si O O O O Si O O O Si O O Si O O Si O O Si Si Si O Hf Hf O O O O O O O O Hf O Hf O O O O O Hf O Hf O Hf O O O O O Hf Hf O O Hf Hf O O O O O Hf Hf O O O O Hf Hf O O O O Hf Hf O O O O Hf Hf O O Hf Hf O Hf Hf O O O Hf O O O O O O U O U O O O O U O O U O O O O O U O O O U Yb O Yb", "tags": "00000101101101110010101010110010110000110110010101101101111000011010010022122212111111222121212112212111221211122211112212211211122222211221221111111111111111111111111111111", "positions_angstrom": [[2.89, 8.423, 5.701], [7.888, 6.806, 6.049], [8.286, 2.009, 7.028], [9.665, 8.575, 5.553], [4.387, 8.602, 5.126], [8.141, 4.755, 14.503], [6.776, 9.222, 8.583], [4.43, 3.865, 9.284], [1.509, 2.336, 13.402], [8.072, 8.752, 7.719], [1.53, 2.644, 11.844], [0.035, 5.946, 10.292], [1.938, 3.24, 6.768], [8.545, 1.318, 10.807], [1.88, 8.535, 15.748], [9.188, 5.193, 9.783], [1.843, 8.073, 8.242], [3.144, 2.26, 6.289], [8.065, 6.744, 12.197], [1.388, 6.0, 6.243], [6.021, 2.071, 10.465], [4.971, 0.527, 5.536], [1.789, 9.146, 12.472], [1.742, 9.541, 5.344], [9.402, 3.572, 9.77], [8.966, 5.626, 8.238], [8.086, 5.738, 10.897], [5.044, 4.846, 15.183], [0.643, 9.047, 7.701], [0.4, 2.81, 6.464], [9.774, 1.984, 9.964], [2.182, 4.626, 6.005], [4.217, 8.454, 11.452], [6.634, 4.272, 15.087], [7.006, 9.18, 5.291], [5.868, 2.868, 5.98], [1.496, 6.551, 7.774], [10.315, 5.756, 5.946], [2.588, 8.27, 11.392], [6.247, 8.262, 9.755], [8.16, 8.385, 6.124], [7.032, 0.817, 10.592], [3.308, 0.48, 15.104], [10.125, 0.452, 6.073], [8.85, 5.644, 6.614], [2.806, 2.731, 10.867], [0.329, 9.528, 6.163], [2.137, 8.297, 9.815], [4.987, 1.571, 8.04], [9.041, 4.656, 15.877], [2.014, 6.812, 11.972], [9.874, 1.693, 7.045], [0.471, 1.799, 11.006], [7.147, 0.164, 9.134], [2.157, 7.042, 5.266], [6.688, 7.664, 12.218], [5.813, 8.662, 11.275], [2.535, 5.252, 10.145], [6.393, 10.171, 11.559], [5.635, 9.435, 7.456], [4.702, 1.822, 6.447], [6.578, 3.609, 8.342], [3.113, 8.473, 7.318], [1.341, 5.604, 11.144], [8.732, 0.05, 20.739], [1.97, 3.516, 8.353], [2.903, 3.792, 9.634], [10.328, 1.296, 8.53], [8.047, 4.34, 6.15], [5.5, 2.708, 9.09], [7.188, 3.207, 6.872], [5.518, 9.542, 5.842], [3.412, 1.559, 22.75], [-0.089, 0.089, 24.143], [-0.135, 6.71, 20.224], [6.907, 1.558, 22.754], [5.157, 4.046, 24.52], [5.162, 6.487, 24.571], [9.936, 7.596, 15.608], [5.163, 9.296, 24.516], [6.741, 7.869, 18.914], [5.196, 8.408, 20.958], [10.113, 8.616, 19.109], [3.319, 8.922, 20.312], [10.135, 9.733, 14.02], [3.016, 4.446, 20.434], [-0.092, 4.087, 22.563], [-0.094, 6.81, 22.758], [-0.083, 9.338, 22.559], [5.251, 2.564, 16.893], [1.664, 9.293, 24.514], [0.096, 9.88, 20.553], [3.409, 4.087, 22.564], [5.299, 1.345, 18.551], [-0.09, 1.561, 22.757], [3.219, 3.315, 16.749], [1.485, 3.892, 15.915], [3.41, 6.808, 22.76], [8.658, 4.046, 24.518], [10.199, 10.102, 16.827], [6.914, 6.806, 22.751], [0.372, 3.782, 14.212], [7.293, 4.332, 20.369], [1.539, 5.62, 20.578], [1.664, 1.234, 24.566], [3.412, 0.088, 24.141], [0.367, 8.242, 17.28], [8.656, 6.491, 24.578], [5.282, 9.312, 14.112], [6.728, 2.78, 19.098], [2.058, 9.045, 18.243], [3.416, 9.333, 22.559], [6.91, 5.34, 24.147], [8.658, 2.676, 23.045], [9.994, 2.106, 15.289], [6.931, 5.227, 18.348], [8.759, 8.002, 21.021], [2.094, 0.072, 20.58], [6.909, 0.091, 24.145], [8.659, 7.926, 23.042], [4.64, 8.055, 16.684], [1.657, 4.043, 24.519], [8.664, 9.299, 24.51], [5.115, 5.073, 20.168], [8.548, 1.567, 19.353], [1.659, 7.924, 23.042], [3.698, 7.147, 19.116], [6.765, 0.26, 19.369], [4.182, 10.102, 18.884], [5.158, 1.239, 24.573], [5.159, 2.678, 23.045], [5.163, 7.924, 23.044], [1.654, 6.485, 24.572], [6.91, 9.336, 22.562], [-0.095, 5.339, 24.148], [7.152, 9.141, 20.469], [1.791, 2.914, 20.945], [1.66, 2.676, 23.043], [3.407, 5.338, 24.15], [7.24, 1.486, 14.658], [8.658, 1.239, 24.572], [6.911, 4.084, 22.563], [2.058, 1.674, 19.447], [4.076, 2.311, 19.795], [1.008, 4.254, 12.026], [2.806, 1.435, 17.496], [8.442, 2.792, 20.956], [4.942, 6.241, 14.398], [5.261, 0.127, 16.578], [3.306, 9.708, 16.789], [7.661, 9.37, 15.512], [8.952, 0.461, 15.534], [2.274, 3.88, 18.486], [5.011, 1.671, 13.003], [8.041, 1.311, 17.249], [0.613, 5.943, 14.025], [5.402, 6.482, 18.438], [4.091, 3.581, 14.825], [0.264, 6.402, 18.213], [6.17, 7.929, 15.036], [1.461, 8.156, 20.926], [8.828, 5.492, 20.334], [6.893, 6.763, 16.264], [9.165, 3.348, 18.382], [0.102, 1.101, 19.321], [5.216, 1.196, 14.728], [4.524, 5.086, 16.774], [9.42, 7.58, 12.367], [9.003, 3.89, 13.462], [0.44, 7.953, 13.882], [0.139, 4.458, 17.508], [7.768, 6.13, 13.715], [7.424, 3.426, 17.092]]}, "run_times": ["melt and quench of 2 cells with the learned potential PET-MAD, 64 runs (173 atoms): 2,969 to 5,810 s each on 4 vCPUs (AMD EPYC, Intel Xeon).", "r²SCAN relaxation in VASP, 127 runs (173 atoms): 1,730 to 6,597 s each on 16 vCPUs (AMD EPYC, Intel Xeon).", "HSE06 single point in VASP, 4 runs (173 atoms): 1,782 to 3,195 s each on 16 vCPUs (AMD EPYC, Intel Xeon).", "r²SCAN relaxation in VASP, with no result as it passed its time limit: 24,004 s on 16 vCPUs (Intel Xeon)."]}